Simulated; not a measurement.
{"formula": "RbBH4", "space_group": "F-43m", "property": "refractive index and optical absorption", "method": {"name": "r²SCAN by independent particles, moved to HSE06's gap, without excitons, local fields, phonons or spin–orbit coupling", "program": "dft", "known_error": "In our tests on 54 crystals with direct gaps over 1.2 eV, it missed the refractive index measured below the gap by 3% on average, while Abbe numbers were about a quarter too high, and absorption near the edge was often only half the measured."}, "notes": ["The onsets share the error of HSE06's gap. In our tests on 19 crystals other than halides to which it gave over 6 eV, HSE06 missed the measured gap, mostly an edge of absorption, by 0.65 eV on average, and was usually too narrow.", "The remaining notes are on the crystal's structure and ground state.", "The gap in r²SCAN is typically 20 to 30% too narrow, by our tests."], "structure": {"cell": {"a": 6.932}, "sites": [["Rb", "4a", 0, 0, 0], ["B", "4b", 0.5, 0.5, 0.5], ["H", "16e", 0.398, 0.398, 0.398]], "relaxed_in": "r²SCAN", "starting_structure": "a calculated one from the Materials Project"}, "values": {"refractive_index_at_long_wavelengths": 1.5, "electronic_permittivity": 2.26, "refractive_index_at_589_nm": 1.52, "abbe_number": 51, "onset_of_direct_absorption_at_1_per_μm_eV": 7.45, "onset_above_band_gap_eV": 0.11, "onset_of_direct_absorption_at_10_per_μm_eV": 7.53, "direct_absorption_at_589_nm_per_μm": 0, "efficiency_of_an_ideal_solar_cell_0.5_μm_thick_by_direct_absorption_percent": 0.0}, "ground_state": {"method": "r²SCAN", "program": "dft", "energy_above_hull_meV_per_atom": 0, "magnetic_order": "none"}, "notes_on_the_results": {"notes": ["Every transition is moved up by 0.85 eV, which makes the least direct gap 7.45 eV, as in HSE06. The band gap in HSE06 is 7.34 eV, and without phonons nothing is absorbed between the two.", "The transition across r²SCAN's least direct gap, at X, is allowed: its Kane energy 2|p|²/m is 3.47 eV, as a mean over polarisations. That is summed over the 2 transitions within about 0.03 eV of the lowest.", "Up to 14 eV, the mean ε₂, smoothed by 0.1 eV, has peaks of 3.2 at 8.8 eV, 4.0 at 9.7 eV, 3.9 at 11.3 eV and 2.9 at 12.1 eV."]}, "run_times": {"this_property": ["HSE06 single point (6 atoms, 4×4×4 k-mesh): 9 s on 16 vCPUs (Intel Xeon).", "r²SCAN single point with independent-particle optics (6 atoms, 6×6×6 k-mesh, 30 bands, k·p interpolation between the k-points): 11 s on 4 vCPUs (Intel Xeon).", "r²SCAN single point with independent-particle optics (6 atoms, 6×6×6 k-mesh, 1 k-point for the optics, 15 empty bands): 4 s on 4 vCPUs (Intel Xeon).", "Together these used 3.4 vCPU-minutes."]}}